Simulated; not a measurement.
{"formula": "MgWO4", "space_group": "P2/c", "property": "the electronic and static permittivities, Born charges and optical vibrations at Γ", "method": {"name": "the dielectric response, starting from the crystal as relaxed in LDA", "program": "our DFT code", "run_in": "LDA", "as_run": ["Our DFT code calculated the response to a field and the vibrations at Γ by perturbation theory in LDA, for the relaxed crystal."], "by_quantity": ["birefringence: LDA, of the electrons alone, at long wavelengths; in size", "refractive index: LDA, of the electrons alone, at long wavelengths"], "in_general": "Perturbation theory gives the electronic permittivity and, except in most magnets, the Born charges. Where it can't take the ground state's functional, another stands in. Harmonic vibrations give the ions' part. Against measurements, r²SCAN's electronic permittivity was typically 5% off (HSE06's 2%), at worst 31% high or 66% low, and the top frequency 3%. Across 120 crystals, r²SCAN's static permittivity was typically 4% off below 20, and 21% above. Our DFT code gives the electrons' response and force constants. A repeat uses VASP. Our own scripts take slopes where runs give only forces or Berry phases, impose symmetry and sum rules, find the modes, and apply Gonze and Lee's formulas."}, "notes": ["Our DFT code calculated the response to a field and the vibrations at Γ by perturbation theory in LDA, for the relaxed crystal."], "values": {"electronic_permittivity": 4.47, "static_permittivity": 13.3, "refractive_index": 2.114, "birefringence": 0.227, "lowest_optical_vibration_at_Γ_in_cm⁻¹": 103, "highest_vibration_at_Γ_without_the_longitudinal_shift_in_cm⁻¹": 919, "highest_vibration_at_Γ_with_the_longitudinal_shift_in_cm⁻¹": 920}, "structure": {"cell": {"a": 4.634, "b": 5.617, "c": 4.876, "beta": 90.38}, "sites": [["Mg", "2e", 0, 0.1698, 0.25], ["W", "2f", 0.5, 0.6822, 0.25], ["O", "4g", 0.241, 0.121, 0.5989], ["O", "4g", 0.283, 0.3932, 0.066]], "relaxed_in": "LDA", "starting_structure": "a measured one from the Crystallography Open Database"}, "notes_on_the_results": {"notes": ["Electronic permittivity ε∞, with the ions held: 4.35 along b, and from 4.05 to 5.01 in the plane of a and c, with a mean of 4.47. Well below the gap and above the vibrations, the mean gives a refractive index of 2.114, and the birefringence is 0.227.", "Born charges in e, as means over directions: Mg +2.64 (principal values +2.32, +2.49 and +3.10), W +5.72 (principal values +4.33, +5.55 and +7.27), O1 −1.99 (principal values −3.67, −1.29 and −1.02), O2 −2.19 (principal values −3.69, −1.91 and −0.96).", "Static permittivity, with the ions free and the cell held: 11.0 along b, and from 10.9 to 18.1 in the plane of a and c, with a mean of 13.3. Of the 8.85 that the ions add to the mean, 1.75 comes from the vibration at 242 cm⁻¹ (kinetic energy 74% O and 20% W), 1.22 from that at 312 cm⁻¹ (72% Mg and 21% O) and 1.04 from that at 575 cm⁻¹ (89% O and 11% W). The lowest vibration that adds 0.1 or more is at 194 cm⁻¹ (73% O and 23% Mg), and adds 0.36. The polar vibrations' mean frequency, weighted by what each adds and taken over inverse squares, is 312 cm⁻¹.", "Optical vibrations at Γ, without the longitudinal shift, run from 103 to 919 cm⁻¹, and number 33. The lowest one's kinetic energy is 90% W, and the highest one's 96% O. With the field that a long polar wave brings, the highest frequency in any direction is 920 cm⁻¹."]}, "run_times": {"this_calculation": ["Our DFT code, LDA DFPT Γ-point phonons, permittivity and Born charges with their ground state (12 atoms, 72 k-points, 288-point k-mesh for the field's response in a reduced basis): 59 s on 16 vCPUs (Intel Xeon)."]}}